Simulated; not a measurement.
{"formula": "YSc5N6", "space_group": "C2/m", "property": "point defect", "of": {"defect": "Mg on Y's site"}, "method": {"name": "r²SCAN supercell at one k-point, searched from several starting structures in PBEsol, corrected for its size, and set against HSE06's band edges", "program": "VASP 6.6.1, with our DFT code for the band edges and the permittivity, and pydefect 0.10.1 for the correction", "known_error": "Twenty-four acceptors' levels were 0.26 eV from measured ones on average, and mostly too deep; formation energies were 0.5 eV off for Schottky and Frenkel pairs, nearly all in halides, and a like calculation of neutral oxygen vacancies was 0.8 eV off."}, "notes": ["Charges from +1 to −1 were calculated, in a supercell of 72 atoms whose images lie 9.7 Å apart. There, at one mean-value k-point, away from Γ, VASP relaxed nine defect structures with PBEsol, and then, with r²SCAN, the best at each charge that the defect held. A relaxation stops, often at its first step in the second functional, once it is predicted to gain under 4 meV more in the first or 8 meV in the second, and that gain is counted. One that runs out of steps may have up to 50 meV left. The size correction (after Kumagai and Oba) uses a static permittivity of 61 to 68 by axis.", "N₂ is taken as no richer than at 1000 K and 1 bar, and all else is at 0 K.", "Only the nearest neighbours are listed, so longer bonds may be left out."], "caution": "Some of these results are doubtful; see the notes after them.", "structure": {"cell": {"a": 5.6, "b": 9.701, "c": 5.595, "beta": 109.46}, "sites": [["Y", "2a", 0, 0, 0], ["Sc", "2d", 0, 0.5, 0.5], ["Sc", "4g", 0, 0.3337, 0], ["Sc", "4h", 0, 0.1689, 0.5], ["N", "4i", 0.2582, 0, 0.7446], ["N", "8j", 0.2434, 0.3284, 0.7453]], "relaxed_in": "r²SCAN", "starting_structure": "a calculated one from the Alexandria database"}, "values": {"host_band_gap_eV": 0.95, "stable_charges": [0, -1], "transition_levels": [{"charges": "0/-1", "above_valence_band_eV": 0.0, "below_conduction_band_eV": 0.95, "kind": "shallow acceptor"}], "formation_energy_with_fermi_level_at_valence_band_top_eV": {"0": 0.95, "-1": 0.95}, "formation_energy_with_fermi_level_in_mid_gap_eV": 0.48, "growth_for_these_energies": {"favours_the_defect": "most", "chemical_potentials_from_elements_at_0_K_eV": {"Mg": -0.85, "Y": -2.89}, "in_equilibrium_with": ["the phases into which the crystal would decompose, in its place", "N₂ gas at 1000 K and 1 bar", "solid YN from the Materials Project", "solid Mg₃N₂ from the Materials Project"]}}, "ground_state": {"method": "r²SCAN", "program": "our DFT code", "energy_above_hull_meV_per_atom": 39, "magnetic_order": "none"}, "notes_on_the_results": {"notes": ["Aligned by the mean electrostatic potential, HSE06's valence-band top lies 0.40 eV below r²SCAN's, and its conduction-band bottom 0.18 eV above r²SCAN's, whose gap is 0.37 eV with the supercell's settings. Unless it is said below, a deep level stays put while those edges move, so its depth changes by that edge's shift.", "The level (0/−1) is shallow: no deeper state of its hole was found by a search that began in PBEsol, and a hydrogen-like model with a calculated band mass of 0.45 free-electron masses binds it by under 0.01 eV.", "At a charge of −1, it has 6 N at 2.31 Å, where Y had 6 N at 2.35 Å.", "These energies put the crystal 39 meV per atom above its competing phases of other formulas, so it is taken as level with them, which narrows the chemical potentials' range or fixes them.", "With the Fermi level at the valence-band top, the formation energy is 3.35 eV at a charge of +1. By these runs that charge is never stable, and in a larger cell the defect may not keep it.", "The remaining notes are on the crystal's structure and ground state.", "In r²SCAN, a gap as narrow as this crystal's is often half the real one, or less."]}, "run_times": {"this_property": ["Our DFT code, r²SCAN single point (12 atoms, 4×4×4 k-mesh): 7 s on 4 vCPUs (Intel Xeon 6975P-C).", "Our DFT code, HSE06 single point with band energies (12 atoms, 5×5×5 k-mesh, bands at 2 k-points): 1.9 min on 16 vCPUs (Intel Xeon).", "Our DFT code, r²SCAN single point with band energies (12 atoms, 135 k-points, bands at 4 k-points): 12 s on 4 vCPUs (Intel Xeon 6975P-C).", "Our DFT code, r²SCAN DFPT Γ-point phonons, permittivity and Born charges with their ground state (12 atoms, 180 k-points, 8×8×8 k-mesh for the density and further k-points of its own for the field's response): 1.9 min on 16 vCPUs (AMD EPYC).", "pydefect, finite-size charge corrections, 9 runs: 2 to 3 s each on 4 vCPUs (AMD EPYC), summing to 26 s.", "Its runs, timed or not, include those on the perfect crystal, and any on an element, but not those behind its hull of competing phases."]}}